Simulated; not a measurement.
{"formula": "CsCaI2Cl", "space_group": "P4/mmm", "property": "electric field gradients and quadrupole couplings", "method": {"name": "r²SCAN+rVV10", "program": "dft", "known_error": "In our tests on 74 crystals, 83 quadrupole couplings of various elements lay typically 10% from the measured ones, and within 25% four times in five, though small ones can be far off."}, "notes": ["The gradients are for atoms at rest. Vzz is the tensor's principal value of largest size. A coupling is the size of eQVzz/h, for the isotope's tabulated quadrupole moment Q (Stone, IAEA, INDC(NDS)-0833, 2021).", "Spin–orbit coupling is left out, which can move the gradients at and beside I. In our tests it moved some heavy elements' by next to nothing, and Bi's in Bi₂Se₃ by over half.", "The remaining notes are on the crystal's structure and ground state.", "The gap of a halide in r²SCAN+rVV10 is typically 25 to 35% too narrow, by our tests.", "With spin–orbit coupling a gap in r²SCAN+rVV10 is usually too narrow, so it needn't be nearer the real one than the gap without."], "values": {"sites": {"Cs": {"Vzz_1e21_V_per_m2": -0.105, "asymmetry": 0.0, "isotope": "133Cs", "quadrupole_coupling_size_MHz": 0.0087, "highest_NQR_line_MHz": 0.0019}, "Ca": {"Vzz_1e21_V_per_m2": -2.87, "asymmetry": 0.0, "isotope": "43Ca", "quadrupole_coupling_size_MHz": 2.83, "highest_NQR_line_MHz": 0.607}, "I": {"Vzz_1e21_V_per_m2": 11.7, "asymmetry": 0.49, "isotope": "127I", "quadrupole_coupling_size_MHz": 195, "highest_NQR_line_MHz": 56.2}, "Cl": {"Vzz_1e21_V_per_m2": 3.94, "asymmetry": 0.0, "Vzz_axis": "along c (towards a neighbouring Ca)", "isotope": "35Cl", "quadrupole_coupling_size_MHz": 7.78, "highest_NQR_line_MHz": 3.89}}}, "structure": {"cell": {"a": 6.184, "c": 5.299}, "sites": [["Cs", "1a", 0, 0, 0], ["Ca", "1d", 0.5, 0.5, 0.5], ["I", "2e", 0, 0.5, 0.5], ["Cl", "1c", 0.5, 0.5, 0]], "relaxed_in": "r²SCAN+rVV10", "starting_structure": "a calculated one, made by putting other elements into a structure from the Materials Project or the Crystallography Open Database and relaxing it with the learned potential PET-OMat"}, "ground_state": {"method": "r²SCAN+rVV10", "program": "dft", "energy_above_hull_meV_per_atom": 28, "magnetic_order": "none"}, "notes_on_the_results": {"notes": ["By Löwdin's projections, Cl's p orbital along the axis of Vzz holds 1.81 electrons, and the two across it 1.88 each on average. These counts move charge from anions to cations, so they compare only between sites with like neighbours, and to about 0.03 electron. In our tests an imbalance of under 0.2 electron followed the gradient poorly.", "The remaining notes are on the crystal's structure and ground state.", "The crystal's relaxation began in space group I4/mcm with 10 atoms in the primitive cell, and ended within 0.03 Å of the higher symmetry of space group P4/mmm."]}, "run_times": {"this_property": ["r²SCAN+rVV10 single point with electric field gradients (5 atoms, 180 k-points): 23 s on 4 vCPUs (Intel Xeon).", "r²SCAN+rVV10 single point (5 atoms, 180 k-points): 19 s on 4 vCPUs (Intel Xeon).", "Together these used 2.8 vCPU-minutes."]}}